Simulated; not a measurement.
{"material": "monolayer WS₂ on Sc(0001)", "family": "contacts to monolayer semiconductors", "design": {"channel": "WS2", "contact": "Sc", "face": null}, "system": "monolayer WS₂ on Sc(0001)", "channel": "WS₂", "contact": "Sc", "contact_structure": "hcp", "contact_face": "(0001)", "method": "One unstrained sheet on a slab of the contact, relaxed in r²SCAN+rVV10 by our DFT code, with 0.1 eV of Gaussian smearing, from a structure that the learned potential PET-MAD had chosen and relaxed. The free sheet's HSE06 band edges, with spin–orbit shifts from r²SCAN in VASP, are placed by the electrostatic potential at the sheet's innermost atoms. The values are the cells' weighted mean.", "check_against_measurements": {"summary": "Against published spectra of 18 monolayers on clean conductors (such as those of Bruix et al.), hole barriers were 0.20 eV off (root mean square, and 0.64 at worst), and the change from one channel to another 0.13 eV off, while three monolayer transistors' electron barriers (Xing et al. and Liu et al.) were 0.16 to 0.63 eV under the calculated ones. The change from one contact to another is much less sure: in those spectra it was 0.23 eV off, no better than predicting no change (0.20), and in devices, mostly of thicker flakes that were calculated as one sheet, it was 0.34 eV off against 0.42, a gain that rests on one laboratory's series, with only 5 of 14 large calculated changes measured at half their size or more. One more measured contact gave no result, as its relaxation didn't settle. A later comparison, with one spectrum each of MoSSe, WSSe, PtTe₂, phosphorene, arsenene and PbI₂ (such as that of Sakano et al.), was worse: their hole barriers were 0.38 eV off (0.73 for phosphorene), and a change of channel 0.41 eV, against 0.73 for predicting none. Beyond those, only the dichalcogenides of Mo and W, PtSe₂, InSe and GaSe were compared. The other properties, the metallic compounds and most of the other contacts weren't.", "properties": {"electron barrier": {"bar": "missed, with an error of 0.23 eV in a change of contact in spectra, against 0.20 for predicting no change, though it met the bar in devices and, over all the spectra, for a change of channel", "least_change_taken_as_resolved": "0.45 eV"}, "hole barrier": {"bar": "missed, with an error of 0.23 eV in a change of contact in spectra, against 0.20 for predicting no change, though it met the bar in devices and, over all the spectra, for a change of channel", "least_change_taken_as_resolved": "0.45 eV"}}, "failed": {"a barrier's change between two contacts, against spectra": "an error in a change of 0.23 eV, against a bar of 0.40 and 0.20 for predicting no change, though it beat that against devices"}}, "limits": "This is an ideal, clean and static contact to an undoped sheet, unlike a metal that is evaporated straight onto one. The free sheet's edges are moved rigidly, which leaves out the contact's screening of the gap and the mixing of their states. Barriers read from transistors can be far lower. Only Fe, Co and Ni have spin, and no charge density wave is looked for. The sheet can shift one thin slab's work function by up to about 0.3 eV.", "caution": "Some of these results are doubtful; see the notes after them.", "definitions": "The electron barrier is the sheet's conduction edge less the Fermi level, and the hole barrier the Fermi level less its valence edge. The spacing is between the two facing planes of atoms. The work of separation parts the two without letting either relax.", "free_sheet": {"lattice_A": [3.17, 3.17], "ionisation_energy_eV": 5.89, "electron_affinity_eV": 3.823}, "values": {"electron_barrier_eV": 0.676, "hole_barrier_eV": 1.39, "work_function_of_slab_underside_eV": 3.704, "vacuum_level_change_on_adding_sheet_eV": 0.789, "rigid_work_of_separation_J_per_m2": 1.988, "spacing_between_outer_planes_A": 2.166}, "cells": [{"contact_thickness": "4 planes", "contact_strains": [-0.0062, -0.0062], "area_A2": 113.1, "weight": 0.5, "values": {"electron_barrier_eV": 0.677, "hole_barrier_eV": 1.39, "work_function_of_slab_underside_eV": 3.7, "vacuum_level_change_on_adding_sheet_eV": 0.795, "rigid_work_of_separation_J_per_m2": 1.978, "spacing_between_outer_planes_A": 2.166}, "largest_force_eV_per_A": 0.039, "structure_from_learned_potential": {"cell_A": [[-3.17, 10.98, 0.0], [-7.924, -8.235, 0.0], [0.0, 0.0, 27.154]], "symbols": ["W", "S", "S", "W", "S", "S", "W", "S", "S", "W", "S", "S", "W", "S", "S", "W", "S", "S", "W", "S", "S", "W", "S", "S", "W", "S", "S", "W", "S", "S", "W", "S", "S", "W", "S", "S", "W", "S", "S", "Sc", "Sc", "Sc", "Sc", "Sc", "Sc", "Sc", "Sc", "Sc", "Sc", "Sc", "Sc", "Sc", "Sc", "Sc", "Sc", "Sc", "Sc", "Sc", "Sc", "Sc", "Sc", "Sc", "Sc", "Sc", "Sc", "Sc", "Sc", "Sc", "Sc", "Sc", "Sc", "Sc", "Sc", "Sc", "Sc", "Sc", "Sc", "Sc", "Sc", "Sc", "Sc", "Sc", "Sc", "Sc", "Sc", "Sc", "Sc"], "positions_A": [[-10.563, -0.911, 18.547], [-10.563, 0.912, 20.106], [-10.564, 0.913, 16.886], [-12.142, 1.823, 18.545], [-12.191, 3.674, 20.085], [-12.105, 3.67, 16.916], [-13.73, 4.612, 18.465], [-13.774, 6.414, 20.042], [-13.731, 6.504, 16.805], [-8.985, 1.822, 18.546], [-8.988, 3.636, 20.124], [-9.047, 3.652, 16.975], [-10.579, 4.591, 18.582], [-10.606, 6.417, 20.154], [-10.556, 6.441, 17.036], [-12.167, 7.351, 18.547], [-12.159, 9.166, 20.125], [-12.12, 9.208, 16.975], [-7.414, 4.537, 18.545], [-7.383, 6.356, 20.152], [-7.432, 6.388, 17.036], [-8.978, 7.316, 18.622], [-8.942, 9.177, 20.154], [-8.951, 9.119, 17.036], [-10.538, 10.066, 18.582], [-10.527, 11.92, 20.085], [-10.577, 11.848, 16.916], [-4.259, 4.553, 18.464], [-4.216, 6.356, 20.085], [-4.258, 6.433, 16.916], [-5.816, 7.293, 18.581], [-5.785, 9.147, 20.124], [-5.772, 9.09, 16.974], [-7.355, 10.059, 18.545], [-7.362, 11.921, 20.041], [-7.307, 11.839, 16.807], [-8.946, 12.784, 18.464], [-8.967, 14.594, 20.041], [-9.069, 14.586, 16.805], [0.048, -0.022, 14.68], [-1.536, 5.342, 14.69], [-2.416, 2.106, 14.892], [-3.318, -0.887, 14.69], [-3.946, -4.059, 14.543], [-3.972, 7.826, 14.679], [-4.578, 4.628, 14.893], [-5.682, 1.495, 14.893], [-6.398, -1.848, 14.545], [-7.089, -5.078, 14.543], [-7.825, 3.772, 14.69], [-8.756, 0.42, 14.679], [-1.321, -1.372, 12.155], [-2.905, 4.117, 12.155], [-3.698, 0.915, 12.155], [-4.49, -2.287, 12.155], [-5.283, -5.49, 12.155], [-5.283, 6.405, 12.155], [-6.075, 3.202, 12.155], [-6.867, 0.0, 12.155], [-7.66, -3.202, 12.155], [-0.528, 1.83, 12.155], [-9.244, 2.287, 12.155], [-2.113, 7.32, 12.155], [0.0, 0.0, 9.536], [-1.585, 5.49, 9.536], [-2.377, 2.287, 9.536], [-3.17, -0.915, 9.536], [-3.962, -4.117, 9.536], [-3.962, 7.777, 9.536], [-4.754, 4.575, 9.536], [-5.547, 1.372, 9.536], [-6.339, -1.83, 9.536], [-7.132, -5.032, 9.536], [-7.924, 3.66, 9.536], [-8.716, 0.458, 9.536], [-1.321, -1.372, 7.0], [-2.905, 4.117, 7.0], [-3.698, 0.915, 7.0], [-4.49, -2.287, 7.0], [-5.283, -5.49, 7.0], [-5.283, 6.405, 7.0], [-6.075, 3.202, 7.0], [-6.867, 0.0, 7.0], [-7.66, -3.202, 7.0], [-0.528, 1.83, 7.0], [-9.244, 2.287, 7.0], [-2.113, 7.32, 7.0]]}, "structure_after_dft": {"cell_A": [[-3.17, 10.98, 0.0], [-7.924, -8.235, 0.0], [0.0, 0.0, 27.154]], "symbols": ["W", "S", "S", "W", "S", "S", "W", "S", "S", "W", "S", "S", "W", "S", "S", "W", "S", "S", "W", "S", "S", "W", "S", "S", "W", "S", "S", "W", "S", "S", "W", "S", "S", "W", "S", "S", "W", "S", "S", "Sc", "Sc", "Sc", "Sc", "Sc", "Sc", "Sc", "Sc", "Sc", "Sc", "Sc", "Sc", "Sc", "Sc", "Sc", "Sc", "Sc", "Sc", "Sc", "Sc", "Sc", "Sc", "Sc", "Sc", "Sc", "Sc", "Sc", "Sc", "Sc", "Sc", "Sc", "Sc", "Sc", "Sc", "Sc", "Sc", "Sc", "Sc", "Sc", "Sc", "Sc", "Sc", "Sc", "Sc", "Sc", "Sc", "Sc", "Sc"], "positions_A": [[-10.529, -0.901, 18.57], [-10.562, 0.916, 20.134], [-10.561, 0.916, 16.857], [-12.152, 1.796, 18.57], [-12.217, 3.694, 20.055], [-12.119, 3.674, 16.949], [-13.798, 4.648, 18.46], [-13.762, 6.422, 20.046], [-13.714, 6.565, 16.676], [-9.005, 1.853, 18.571], [-8.989, 3.639, 20.15], [-9.046, 3.651, 16.958], [-10.544, 4.608, 18.598], [-10.602, 6.429, 20.161], [-10.56, 6.444, 17.022], [-12.148, 7.37, 18.564], [-12.159, 9.172, 20.15], [-12.121, 9.215, 16.957], [-7.434, 4.549, 18.564], [-7.392, 6.359, 20.161], [-7.426, 6.387, 17.022], [-8.977, 7.321, 18.612], [-8.937, 9.175, 20.16], [-8.944, 9.13, 17.021], [-10.544, 10.035, 18.598], [-10.498, 11.94, 20.055], [-10.564, 11.865, 16.949], [-4.251, 4.482, 18.46], [-4.216, 6.328, 20.055], [-4.248, 6.423, 16.949], [-5.843, 7.32, 18.598], [-5.783, 9.151, 20.15], [-5.763, 9.095, 16.957], [-7.347, 10.042, 18.563], [-7.363, 11.914, 20.045], [-7.264, 11.802, 16.676], [-8.882, 12.833, 18.46], [-8.975, 14.606, 20.046], [-9.124, 14.576, 16.676], [-0.039, -0.028, 14.697], [-1.509, 5.294, 14.702], [-2.433, 2.023, 14.984], [-3.378, -0.882, 14.704], [-3.936, -4.028, 14.544], [-3.919, 7.758, 14.698], [-4.495, 4.659, 14.983], [-5.746, 1.555, 14.983], [-6.429, -1.852, 14.545], [-7.067, -5.101, 14.544], [-7.79, 3.824, 14.703], [-8.72, 0.506, 14.698], [-1.321, -1.372, 12.16], [-2.905, 4.117, 12.16], [-3.698, 0.915, 12.16], [-4.49, -2.287, 12.16], [-5.283, -5.49, 12.16], [-5.283, 6.405, 12.16], [-6.075, 3.202, 12.16], [-6.867, 0.0, 12.16], [-7.66, -3.202, 12.16], [-0.528, 1.83, 12.16], [-9.244, 2.287, 12.16], [-2.113, 7.32, 12.16], [0.0, 0.0, 9.55], [-1.585, 5.49, 9.55], [-2.377, 2.287, 9.55], [-3.17, -0.915, 9.55], [-3.962, -4.117, 9.55], [-3.962, 7.777, 9.55], [-4.754, 4.575, 9.55], [-5.547, 1.372, 9.55], [-6.339, -1.83, 9.55], [-7.132, -5.032, 9.55], [-7.924, 3.66, 9.55], [-8.716, 0.458, 9.55], [-1.321, -1.372, 7.007], [-2.905, 4.117, 7.007], [-3.698, 0.915, 7.007], [-4.49, -2.287, 7.007], [-5.283, -5.49, 7.007], [-5.283, 6.405, 7.007], [-6.075, 3.202, 7.007], [-6.867, 0.0, 7.007], [-7.66, -3.202, 7.007], [-0.528, 1.83, 7.007], [-9.244, 2.287, 7.007], [-2.113, 7.32, 7.007]]}}, {"contact_thickness": "5 planes", "contact_strains": [-0.0062, -0.0062], "area_A2": 113.1, "weight": 0.5, "values": {"electron_barrier_eV": 0.676, "hole_barrier_eV": 1.391, "work_function_of_slab_underside_eV": 3.709, "vacuum_level_change_on_adding_sheet_eV": 0.783, "rigid_work_of_separation_J_per_m2": 1.998, "spacing_between_outer_planes_A": 2.165}, "largest_force_eV_per_A": 0.026, "structure_from_learned_potential": {"cell_A": [[-3.17, 10.98, 0.0], [-7.924, -8.235, 0.0], [0.0, 0.0, 29.841]], "symbols": ["W", "S", "S", "W", "S", "S", "W", "S", "S", "W", "S", "S", "W", "S", "S", "W", "S", "S", "W", "S", "S", "W", "S", "S", "W", "S", "S", "W", "S", "S", "W", "S", "S", "W", "S", "S", "W", "S", "S", "Sc", "Sc", "Sc", "Sc", "Sc", "Sc", "Sc", "Sc", "Sc", "Sc", "Sc", "Sc", "Sc", "Sc", "Sc", "Sc", "Sc", "Sc", "Sc", "Sc", "Sc", "Sc", "Sc", "Sc", "Sc", "Sc", "Sc", "Sc", "Sc", "Sc", "Sc", "Sc", "Sc", "Sc", "Sc", "Sc", "Sc", "Sc", "Sc", "Sc", "Sc", "Sc", "Sc", "Sc", "Sc", "Sc", "Sc", "Sc", "Sc", "Sc", "Sc", "Sc", "Sc", "Sc", "Sc", "Sc", "Sc", "Sc", "Sc", "Sc"], "positions_A": [[-10.593, -5.665, 21.133], [-10.62, -3.851, 22.702], [-10.7, -3.853, 19.462], [-12.24, -2.942, 21.201], [-12.201, -1.129, 22.815], [-12.266, -1.088, 19.692], [-13.802, -0.165, 21.302], [-13.76, 1.696, 22.836], [-13.773, 1.637, 19.723], [-9.074, -2.904, 21.139], [-9.045, -1.106, 22.758], [-9.07, -1.019, 19.582], [-10.642, -0.18, 21.244], [-10.608, 1.668, 22.794], [-10.608, 1.624, 19.631], [-12.18, 2.586, 21.227], [-12.19, 4.449, 22.725], [-12.121, 4.375, 19.5], [-7.46, -0.142, 21.227], [-7.458, 1.683, 22.778], [-7.462, 1.68, 19.561], [-9.045, 2.583, 21.217], [-9.088, 4.427, 22.765], [-9.022, 4.432, 19.601], [-10.631, 5.38, 21.16], [-10.68, 7.182, 22.735], [-10.614, 7.277, 19.505], [-4.263, -0.154, 21.266], [-4.249, 1.708, 22.758], [-4.284, 1.616, 19.582], [-5.873, 2.58, 21.211], [-5.88, 4.391, 22.788], [-5.958, 4.402, 19.626], [-7.479, 5.344, 21.258], [-7.498, 7.166, 22.84], [-7.466, 7.194, 19.726], [-9.063, 8.109, 21.245], [-9.057, 9.934, 22.815], [-9.015, 9.962, 19.683], [-0.128, 0.021, 17.359], [-1.422, 5.478, 17.584], [-2.54, 2.373, 17.598], [-3.244, -0.907, 17.233], [-3.916, -4.133, 17.21], [-3.942, 7.856, 17.26], [-4.656, 4.713, 17.413], [-5.611, 1.347, 17.348], [-6.314, -1.983, 17.339], [-7.157, -5.225, 17.508], [-7.859, 3.651, 17.357], [-8.725, 0.478, 17.372], [-1.321, -1.372, 14.835], [-2.905, 4.117, 14.835], [-3.698, 0.915, 14.835], [-4.49, -2.287, 14.835], [-5.283, -5.49, 14.835], [-5.283, 6.405, 14.835], [-6.075, 3.202, 14.835], [-6.867, 0.0, 14.835], [-7.66, -3.202, 14.835], [-0.528, 1.83, 14.835], [-9.244, 2.287, 14.835], [-2.113, 7.32, 14.835], [0.0, 0.0, 12.187], [-1.585, 5.49, 12.187], [-2.377, 2.287, 12.187], [-3.17, -0.915, 12.187], [-3.962, -4.117, 12.187], [-3.962, 7.777, 12.187], [-4.754, 4.575, 12.187], [-5.547, 1.372, 12.187], [-6.339, -1.83, 12.187], [-7.132, -5.032, 12.187], [-7.924, 3.66, 12.187], [-8.716, 0.458, 12.187], [-1.321, -1.372, 9.551], [-2.905, 4.117, 9.551], [-3.698, 0.915, 9.551], [-4.49, -2.287, 9.551], [-5.283, -5.49, 9.551], [-5.283, 6.405, 9.551], [-6.075, 3.202, 9.551], [-6.867, 0.0, 9.551], [-7.66, -3.202, 9.551], [-0.528, 1.83, 9.551], [-9.244, 2.287, 9.551], [-2.113, 7.32, 9.551], [0.0, 0.0, 7.0], [-1.585, 5.49, 7.0], [-2.377, 2.287, 7.0], [-3.17, -0.915, 7.0], [-3.962, -4.117, 7.0], [-3.962, 7.777, 7.0], [-4.754, 4.575, 7.0], [-5.547, 1.372, 7.0], [-6.339, -1.83, 7.0], [-7.132, -5.032, 7.0], [-7.924, 3.66, 7.0], [-8.716, 0.458, 7.0]]}, "structure_after_dft": {"cell_A": [[-3.17, 10.98, 0.0], [-7.924, -8.235, 0.0], [0.0, 0.0, 29.841]], "symbols": ["W", "S", "S", "W", "S", "S", "W", "S", "S", "W", "S", "S", "W", "S", "S", "W", "S", "S", "W", "S", "S", "W", "S", "S", "W", "S", "S", "W", "S", "S", "W", "S", "S", "W", "S", "S", "W", "S", "S", "Sc", "Sc", "Sc", "Sc", "Sc", "Sc", "Sc", "Sc", "Sc", "Sc", "Sc", "Sc", "Sc", "Sc", "Sc", "Sc", "Sc", "Sc", "Sc", "Sc", "Sc", "Sc", "Sc", "Sc", "Sc", "Sc", "Sc", "Sc", "Sc", "Sc", "Sc", "Sc", "Sc", "Sc", "Sc", "Sc", "Sc", "Sc", "Sc", "Sc", "Sc", "Sc", "Sc", "Sc", "Sc", "Sc", "Sc", "Sc", "Sc", "Sc", "Sc", "Sc", "Sc", "Sc", "Sc", "Sc", "Sc", "Sc", "Sc", "Sc"], "positions_A": [[-10.477, -5.494, 21.089], [-10.575, -3.722, 22.672], [-10.721, -3.75, 19.302], [-12.206, -2.803, 21.19], [-12.159, -0.993, 22.789], [-12.196, -0.961, 19.651], [-13.746, -0.028, 21.245], [-13.704, 1.825, 22.794], [-13.713, 1.78, 19.655], [-9.018, -2.866, 21.089], [-8.986, -1.022, 22.686], [-9.016, -0.921, 19.582], [-10.612, -0.028, 21.228], [-10.552, 1.802, 22.78], [-10.536, 1.749, 19.587], [-12.118, 2.694, 21.195], [-12.131, 4.566, 22.676], [-12.025, 4.454, 19.296], [-7.373, -0.015, 21.205], [-7.406, 1.803, 22.766], [-7.408, 1.801, 19.5], [-8.996, 2.682, 21.202], [-9.064, 4.581, 22.685], [-8.964, 4.562, 19.582], [-10.647, 5.535, 21.09], [-10.609, 7.308, 22.677], [-10.556, 7.464, 19.299], [-4.216, -0.058, 21.231], [-4.17, 1.85, 22.685], [-4.238, 1.773, 19.579], [-5.849, 2.742, 21.202], [-5.833, 4.527, 22.782], [-5.895, 4.535, 19.584], [-7.387, 5.493, 21.23], [-7.448, 7.314, 22.793], [-7.405, 7.329, 19.656], [-8.995, 8.256, 21.195], [-9.002, 10.058, 22.782], [-8.963, 10.103, 19.594], [-0.199, 0.022, 17.326], [-1.333, 5.562, 17.615], [-2.587, 2.454, 17.616], [-3.259, -0.933, 17.174], [-3.902, -4.18, 17.172], [-3.943, 7.858, 17.18], [-4.626, 4.734, 17.338], [-5.554, 1.408, 17.327], [-6.271, -2.033, 17.33], [-7.188, -5.312, 17.614], [-7.952, 3.636, 17.329], [-8.684, 0.433, 17.332], [-1.321, -1.372, 14.794], [-2.905, 4.117, 14.794], [-3.698, 0.915, 14.794], [-4.49, -2.287, 14.794], [-5.283, -5.49, 14.794], [-5.283, 6.405, 14.794], [-6.075, 3.202, 14.794], [-6.867, 0.0, 14.794], [-7.66, -3.202, 14.794], [-0.528, 1.83, 14.794], [-9.244, 2.287, 14.794], [-2.113, 7.32, 14.794], [0.0, 0.0, 12.2], [-1.585, 5.49, 12.2], [-2.377, 2.287, 12.2], [-3.17, -0.915, 12.2], [-3.962, -4.117, 12.2], [-3.962, 7.777, 12.2], [-4.754, 4.575, 12.2], [-5.547, 1.372, 12.2], [-6.339, -1.83, 12.2], [-7.132, -5.032, 12.2], [-7.924, 3.66, 12.2], [-8.716, 0.458, 12.2], [-1.321, -1.372, 9.575], [-2.905, 4.117, 9.575], [-3.698, 0.915, 9.575], [-4.49, -2.287, 9.575], [-5.283, -5.49, 9.575], [-5.283, 6.405, 9.575], [-6.075, 3.202, 9.575], [-6.867, 0.0, 9.575], [-7.66, -3.202, 9.575], [-0.528, 1.83, 9.575], [-9.244, 2.287, 9.575], [-2.113, 7.32, 9.575], [0.0, 0.0, 7.034], [-1.585, 5.49, 7.034], [-2.377, 2.287, 7.034], [-3.17, -0.915, 7.034], [-3.962, -4.117, 7.034], [-3.962, 7.777, 7.034], [-4.754, 4.575, 7.034], [-5.547, 1.372, 7.034], [-6.339, -1.83, 7.034], [-7.132, -5.032, 7.034], [-7.924, 3.66, 7.034], [-8.716, 0.458, 7.034]]}}], "notes_on_the_results": {"notes": ["the sheet is chemically bound, by over 1 J/m², so mixed states may lie in its gap, and the barriers only say where the free sheet's edges would lie"]}, "run_times": ["starting structure from the learned potential PET-MAD, 2 runs (87 to 99 atoms): 73 to 103 s each on 16 vCPUs (AMD EPYC).", "r²SCAN+rVV10 relaxation in our DFT code (87 atoms): 793 s on 16 vCPUs (AMD EPYC).", "r²SCAN+rVV10 single point in our DFT code, 2 runs (87 to 99 atoms): 231 to 239 s each on 60 vCPUs (AMD EPYC).", "r²SCAN+rVV10 single points on the whole and its two parts in our DFT code (87 atoms): 211 s on 16 vCPUs (AMD EPYC).", "r²SCAN+rVV10 relaxation in our DFT code (99 atoms): 1,245 s on 60 vCPUs (AMD EPYC).", "r²SCAN+rVV10 single points on the whole and its two parts in our DFT code (99 atoms): 164 s on 60 vCPUs (AMD EPYC)."]}